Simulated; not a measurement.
{"formula": "BaTiSi3O9", "space_group": "P-6c2", "property": "a first look at the mean thermal expansion and, from orthorhombic up, each axis's", "method": {"name": "quasi-harmonic phonons in a learned potential, starting from the crystal as relaxed in r²SCAN", "program": "the learned potential PET-MAD", "settings": {"potential": "PET-MAD"}, "run_in": "PET-MAD", "by_quantity": ["bulk modulus: PET-MAD, Reuss's bound at 300 K, on a structure that the potential relaxed and DFT didn't", "Grüneisen parameter: PET-MAD, quasi-harmonic to first order, on a structure that the potential relaxed and DFT didn't, at 300 K", "heat capacity: PET-MAD, quasi-harmonic to first order, at constant pressure, on a structure that the potential relaxed and DFT didn't, at 300 K", "linear thermal expansion: PET-MAD, quasi-harmonic to first order, on a structure that the potential relaxed and DFT didn't, at 300 K; a mean over directions", "mean linear thermal expansion: PET-MAD, quasi-harmonic to first order, on a structure that the potential relaxed and DFT didn't; a mean over directions"], "in_general": "The potential, not DFT, relaxes the crystal, whose phonons are calculated with it pulled and pushed. Grüneisen's relation gives the expansion, at the volume of 0 K. A potential's phonons can change erratically with strain. Which axis expands most is often wrong. The potential gives the forces and stresses. Our own scripts relax the crystal and take its compliance and force constants by finite differences, phonopy interpolates those, and the scripts sum over the modes.", "caveats": ["This first-order formula was chosen here over the full quasi-harmonic one because it matched measured expansions better, and this crystal may have been among those compared."]}, "caution": "Some of these results are doubtful; see the notes after them.", "structure": {"cell": {"a": 6.653, "c": 9.797}, "sites": [["Ba", "2a", 0, 0, 0], ["Ti", "2c", "1/3", "2/3", 0], ["Si", "6k", 0.448, 0.0443, 0.25], ["O", "6k", 0.4123, 0.2722, 0.25], ["O", "12l", 0.0969, 0.4211, 0.1131]], "relaxed_in": "r²SCAN", "starting_structure": "a measured one from the Crystallography Open Database"}, "values": {"mean_linear_thermal_expansion_at_300_K_by_a_learned_potential_in_10⁻⁶/K": 3.2, "mean_linear_thermal_expansion_from_300_to_1000_K_by_a_learned_potential_in_10⁻⁶/K": 4.6, "mean_Grüneisen_parameter_at_300_K_by_a_learned_potential": 0.52, "thermal_pressure_coefficient_at_300_K_by_a_learned_potential_in_MPa/K": 1.08, "Reuss_bulk_modulus_at_300_K_by_a_learned_potential_in_GPa": "110.3 (and 113.9 at 0 K without vibrations)", "heat_capacity_at_constant_pressure_at_300_K_by_a_learned_potential_in_J/(K·mol_of_atoms)": 16.8, "thermal_expansion_along_a_at_300_K_by_a_learned_potential_in_10⁻⁶/K": 6.3, "thermal_expansion_along_b_at_300_K_by_a_learned_potential_in_10⁻⁶/K": 6.3, "thermal_expansion_along_c_at_300_K_by_a_learned_potential_in_10⁻⁶/K": -2.8}, "notes_on_the_results": {"notes": ["Thermal expansion, quasi-harmonic to first order, in the learned potential PET-MAD, which learned r²SCAN. The potential itself relaxed the crystal, to 13.40 Å³ per atom, and every value here is for that structure, which DFT didn't relax. The phonons are on a dense mesh, with the crystal pulled and pushed a little. The axes are those of its cell in P-6c2, with a = 6.65 and c = 9.80 Å. The values along them are very unsure: the length of our pulls alone can part two equivalent directions by 10 × 10⁻⁶/K, as it did when hcp Zr was treated as orthorhombic. It leaves out electrons, spins, defects, melting and other changes of phase, and any anharmonicity beyond the modes' shift with strain.", "At 300 K the mean linear coefficient is 3.2 × 10⁻⁶/K: 6.3 across c and −2.8 along c. The mean coefficient is 1.1 at 100 K, 2.3 at 200 K, 3.9 at 400 K, 4.3 at 500 K, 4.8 at 700 K, 5.2 at 1000 K and 5.3 at 1300 K, and averages 4.6 from 300 to 1000 K. The modes and the stiffness are kept as at 0 K, so a real crystal's coefficient usually rises further when hot.", "At 300 K the coefficient is the mean Grüneisen parameter, 0.52, times the heat capacity, 2.07 J/(K cm³), over three times the bulk modulus, 111.0 GPa by Reuss's bound, all at the volume that zero-point motion gives at 0 K. The first two multiply to the thermal pressure coefficient, by which the pressure rises at fixed volume: 1.08 MPa/K.", "The lowest third of the modes, at 154 cm⁻¹ on average and with 54% of their kinetic energy on O, have a Grüneisen parameter of 0.44, and add 1.3 × 10⁻⁶/K to the mean coefficient. For the middle third (393 cm⁻¹, 73% on O) those are 0.52 and 1.2, and for the highest (830 cm⁻¹, 66% on O) 0.77 and 0.8.", "If the cell were held, the thermal pressure would grow by 1.32 across c and 0.41 along c, in MPa/K. The compliances that turn that into strain, at the volume of 0 K, are S₁₁ + S₁₂ = 5.39, S₁₃ = −2.05 and S₃₃ = 6.45 per TPa.", "Zero-point motion changes the static crystal's volume by +0.65%, and warming to 300 K by a further +0.15%. That takes the bulk modulus from the static crystal's 113.9 GPa to 110.3. The heat capacity at 300 K is 16.8 J/(K·mol of atoms) at constant volume, and 16.8 at constant pressure."], "on_the_method": {"caveats": ["The phonons are on a dense mesh, with the crystal pulled and pushed a little. The axes are those of its cell in P-6c2, with a = 6.65 and c = 9.80 Å. The values along them are very unsure: the length of our pulls alone can part two equivalent directions by 10 × 10⁻⁶/K, as it did when hcp Zr was treated as orthorhombic. It leaves out electrons, spins, defects, melting and other changes of phase, and any anharmonicity beyond the modes' shift with strain."]}}, "run_times": {"this_calculation": ["The learned potential PET-MAD, relaxation (28 atoms): 17 s on 4 vCPUs (Intel Xeon).", "The learned potential PET-MAD, relaxation, and quasi-harmonic phonons in supercells (28-atom unit cell): 6.5 min on 4 vCPUs (Intel Xeon).", "Together these used 27 vCPU-minutes."]}}